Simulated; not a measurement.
{"formula": "SrFeOsO6", "space_group": "P312", "property": "electric field gradients and quadrupole couplings", "method": {"name": "r²SCAN+U (U = 2.5 eV on Fe)", "program": "dft", "known_error": "These runs use the DFT code's usual PAW data, as the ground state did."}, "notes": ["The gradients are for atoms at rest. Vzz is the tensor's principal value of largest size. A coupling is the size of eQVzz/h, for the isotope's tabulated quadrupole moment Q (Stone, IAEA, INDC(NDS)-0833, 2021).", "Spin–orbit coupling is left out, which can move the gradients at and beside Os. In our tests it moved some heavy elements' by next to nothing, and Bi's in Bi₂Se₃ by over half.", "We haven't compared a gradient at Os with measurement, so the known error doesn't cover it.", "The gradients are those of the magnetic state, whose order, uneven filling of the orbitals or slight distortion can give a site a gradient or an asymmetry that the structure's symmetry forbids. Where it makes a site's atoms differ, the largest is given. An NQR line leaves out the hyperfine field of that order, which would split it.", "The gradient at Os depends on how its open d shell is filled, which spin–orbit coupling, left out here, can change. In our tests on four salts of Fe with nearly degenerate d orbitals, the splittings were mostly 1.6 to 3 times too large.", "The remaining notes are on the crystal's structure and ground state.", "The magnetic orders were compared without spin–orbit coupling, which is strong on Os, and can change which is lowest.", "r²SCAN+U can choose the wrong magnetic order, or give one to a crystal that really has none."], "caution": "Some of these results are doubtful; see the notes after them.", "values": {"sites": {"Sr": {"Vzz_1e21_V_per_m2": -2.19, "asymmetry": 0.0, "isotope": "87Sr", "quadrupole_coupling_size_MHz": 16.2, "highest_NQR_line_MHz": 2.69}, "Fe": {"Vzz_1e21_V_per_m2": 0.87, "asymmetry": 0.0}, "Os": {"Vzz_1e21_V_per_m2": -17.4, "asymmetry": 0.0, "Vzz_axis": "along c", "isotope": "189Os", "quadrupole_coupling_size_MHz": 362, "highest_NQR_line_MHz": 181}, "O": {"Vzz_1e21_V_per_m2": 3.78, "asymmetry": 0.66, "isotope": "17O", "quadrupole_coupling_size_MHz": 2.34, "highest_NQR_line_MHz": 0.655}}}, "structure": {"cell": {"a": 5.206, "c": 5.274}, "sites": [["Sr", "1a", 0, 0, 0], ["Fe", "1d", "1/3", "2/3", 0.5], ["Os", "1f", "2/3", "1/3", 0.5], ["O", "6l", 0.3902, 0.0176, 0.7012]], "relaxed_in": "r²SCAN+U (U = 2.5 eV on Fe)", "starting_structure": "a calculated one from the Alexandria database"}, "ground_state": {"method": "r²SCAN+U", "program": "dft", "energy_above_hull_meV_per_atom": 41, "magnetic_order": "ferrimagnetic", "kind_of_order_is_decided_in_this_method": false}, "notes_on_the_results": {"notes": ["By Löwdin's projections in the DFT code, Os's d orbitals hold 5.46 electrons, and dxy + dx²−y² − (dxz + dyz)/2 − dz² is −0.17, with z along the axis of Vzz. These counts move charge from anions to cations, so they compare only between sites with like neighbours, and to about 0.03 electron. A positive imbalance makes Vzz more positive, but uneven p orbitals, which aren't counted, often outweigh it.", "At Sr, Fe and O, a coarser mesh of k-points may change the gradient by up to a quarter, or by 0.04 × 10²¹ V/m² where it is small.", "The remaining notes are on the crystal's structure and ground state.", "The magnetic order is undecided, since the lowest states are too close to rank with confidence.", "The electrons with a U may settle in several states, and this is the lowest that a search found in this cell.", "The crystal comes out as a metal with its U, which suits insulators: a U favours moments, and an order of charges or orbitals that would open a gap can be missed."]}, "run_times": {"this_property": ["r²SCAN+U single point with electric field gradients (9 atoms, 3,328 k-points, spin-polarised): 6.6 min on 16 vCPUs (Intel Xeon).", "r²SCAN+U single point with electric field gradients on a coarser k-mesh as a check (9 atoms, 1,536 k-points, spin-polarised): 44 s on 16 vCPUs (Intel Xeon).", "r²SCAN+U single point (9 atoms, 720 k-points, spin-polarised): 45 s on 16 vCPUs (AMD EPYC).", "Together these used 2.1 vCPU-hours."]}}